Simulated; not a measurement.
{"formula": "Tb2Ni5C3", "space_group": "P4/mbm", "property": "Bader charges", "method": {"name": "r²SCAN, with Bader's analysis of the density", "program": "our DFT code", "known_error": "In our tests on ten compounds of lanthanides with 4f in the core, our DFT code's charge on the lanthanide was 0.03 to 0.08 e higher than VASP's, and no other element's differed by more."}, "notes": ["Sites are numbered by element in the order of the structure's list, and are given only where an element's atoms differ by 0.05 e or more.", "A Bader charge is not an oxidation state: in a salt it's usually smaller, and in an alloy it also counts how the atoms share the space.", "Our own script averages the atoms' charges, and gives any maximum of the density on a bond between two like atoms of a non-metal or metalloid to those atoms.", "Electrons between the atoms, as in an electride, count as an atom's unless the density has a maximum there.", "The remaining notes are on the crystal's structure and ground state.", "Tb is calculated as trivalent, with its 4f electrons held in the core, so their moment and levels are left out. Its PAW file is pslibrary's, regenerated with an added f projector that was set by agreement with VASP."], "values": {"mean_charges_e": {"Tb": 1.69, "Ni": -0.1, "C": -0.95}, "charges_of_unlike_sites_e": {"Ni1": -0.05, "Ni2": -0.12, "C1": -1.14, "C2": -0.86}, "mean_basin_volumes_Å3": {"Tb": 15.8, "Ni": 13.3, "C": 9.7}}, "structure": {"cell": {"a": 8.16, "c": 3.821}, "sites": [["Tb", "4g", 0.1574, 0.6574, 0], ["Ni", "2a", 0, 0, 0], ["Ni", "8j", 0.078, 0.212, 0.5], ["C", "2b", 0, 0, 0.5], ["C", "4h", 0.4409, 0.9409, 0.5]], "relaxed_in": "r²SCAN", "starting_structure": "a calculated one from the Open Quantum Materials Database"}, "ground_state": {"method": "r²SCAN", "program": "our DFT code", "energy_above_hull_meV_per_atom": 0, "magnetic_order_without_4f_moments": "none"}, "run_times": {"this_property": ["Our DFT code, r²SCAN single point with Bader charges (20 atoms, 350 k-points): 31 s on 16 vCPUs (AMD EPYC)."]}}